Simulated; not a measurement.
{"formula": "Cr2O(PO4)", "space_group": "C2/c", "property": "band gap", "method": {"name": "HSE06, without phonons or spin–orbit coupling", "program": "dft", "known_error": "In our tests on 44 magnetic insulators of 3d metals, HSE06 missed the measured gap, mostly an edge of absorption, by 0.7 eV on average, and was usually too wide."}, "notes": ["Excitations within a partly filled d shell can absorb light far below this gap.", "Coordinates of k are in the reciprocal axes of the conventional cell.", "The remaining notes are on the crystal's structure and ground state.", "r²SCAN+U can choose the wrong magnetic order, or give one to a crystal that really has none."], "values": {"band_gap_eV": 2.59, "gap_type": "indirect", "valence_top_at": "zone-boundary point k = (0.5, 0.5, −0.5)", "conduction_bottom_at": "zone-boundary point k = (0, 1, 0)", "least_direct_gap_eV": 2.62, "least_direct_gap_at": "zone-boundary point k = (0.5, 0.5, −0.5)", "sizes_of_the_largest_moments_within_atomic_spheres_μB": {"Cr": 3.07}}, "structure": {"cell": {"a": 7.382, "b": 8.049, "c": 6.98, "beta": 120.32}, "sites": [["Cr", "4a", 0, 0, 0], ["Cr", "4c", 0.25, 0.25, 0], ["P", "4e", 0, 0.4021, 0.25], ["O", "4e", 0, 0.8639, 0.25], ["O", "8f", 0.0472, 0.2906, 0.1046], ["O", "8f", 0.1902, 0.4807, 0.8785]], "relaxed_in": "r²SCAN+U (U = 1 eV on Cr)", "starting_structure": "a calculated one from the Materials Project"}, "ground_state": {"method": "r²SCAN+U", "program": "dft", "energy_above_hull_meV_per_atom": 40, "band_gap_eV": 1.12, "magnetic_order": "antiferromagnetic"}, "run_times": {"this_property": ["HSE06 single point with band energies (16 atoms, 45 k-points, bands at 9 k-points, spin-polarised): 38 s on 16 vCPUs (AMD EPYC)."]}}